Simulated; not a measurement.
{"formula": "Hg2CdBr6", "space_group": "C2/m", "property": "relaxed structure and formation energy", "method": {"name": "r²SCAN+rVV10", "program": "dft", "known_error": "On crystals of molecules or chains in our tests, it missed measured formation enthalpies by 0.07 eV per atom and volumes by 3% on average. Its competing phases and elements may have used any of our builds. Put on one zero, their energies agreed within 0.13 meV per atom in nine of ten, but about one magnetic run in fifty ended in another state."}, "notes": ["The values with spin–orbit coupling rest on a further run, with no atom moved. All the others leave it out.", "The hull is built from a list of measured and predicted phases of these elements, in the same method. Most of those were relaxed by a learned potential and then loosely by DFT, which in a few left the potential's cell as it was.", "A label such as Br1 counts that element's sites, in the structure's order.", "The formation energy is relative to solid Hg, hcp Cd and solid Br₂.", "Our list of phases has no other structure of this formula, so none was compared.", "The gap of a halide in r²SCAN+rVV10 is typically 25 to 35% too narrow, by our tests."], "structure": {"cell": {"a": 6.626, "b": 12.765, "c": 6.777, "beta": 102.95}, "sites": [["Hg", "4g", 0, 0.1519, 0], ["Cd", "2c", 0, 0, 0.5], ["Br", "4i", 0.2698, 0, 0.267], ["Br", "8j", 0.2295, 0.163, 0.7483]], "relaxed_in": "r²SCAN+rVV10", "before_relaxation": {"source": "a calculated one from the Alexandria database", "space_group": "C2/c", "cell": {"a": 15.016, "b": 14.753, "c": 7.052, "beta": 116}, "sites": [["Hg", "8f", 0.2099, 0.0855, 0.3941], ["Cd", "4e", 0, 0.3081, 0.25], ["Br", "8f", 0.1093, 0.4133, 0.5815], ["Br", "8f", 0.122, 0.2275, 0.1287], ["Br", "8f", 0.1384, 0.0757, 0.6699]]}}, "values": {"formation_energy_eV_per_atom": -0.679, "energy_above_hull_meV_per_atom": 32, "cohesive_energy_eV_per_atom": 1.98, "band_gap_eV": 2.44, "gap_is_direct": false, "least_direct_gap_eV": 2.53, "density_g_per_cm3": 5.9, "volume_Å3_per_atom": 31.04, "magnetic_order": "none", "formation_energy_with_spin_orbit_eV_per_atom": -0.674, "band_gap_with_spin_orbit_eV": 2.4, "least_direct_gap_with_spin_orbit_eV": 2.49, "dimensions_of_bonding": 1, "is_polar": false, "nearest_neighbours_Å": {"Hg–Br": 2.53, "Cd–Br": 2.64}, "neighbours": {"Hg": "6 Br (2 at 2.53, 2 at 2.96 and 2 at 3.21 Å, the nearest two 174° apart)", "Cd": "6 Br (2 at 2.64 and 4 at 2.89 Å) [CdBr₆ octahedron]", "Br1": "1 Cd at 2.64 Å and 2 Hg at 2.96 Å", "Br2": "2 Hg at 2.53 and 3.21 Å and 1 Cd at 2.89 Å"}, "shortest_distances_of_other_pairs_Å": {"Hg–Hg": 3.88, "Hg–Cd": 3.9}, "lowest_mixture_of_other_formulas": [{"formula": "HgBr2", "space_group": "Cmc2_1", "share_of_atoms": 0.667, "formation_energy_eV_per_atom": -0.542, "structure_is_from": "the Materials Project"}, {"formula": "CdBr2", "space_group": "P6_3mc", "share_of_atoms": 0.333, "formation_energy_eV_per_atom": -1.048, "structure_is_from": "the Materials Project"}], "energy_above_that_mixture_meV_per_atom": 32}, "notes_on_the_results": {"notes": ["DFT reaches this structure both by itself and after a learned potential has taken the relaxation's first steps. No distortion of lower symmetry was looked for, except any that an order of spins or orbitals brings, so the crystal may be unstable against one.", "The crystal's relaxation began in space group C2/c with 18 atoms in the primitive cell, and ended within 0.03 Å of the higher symmetry of space group C2/m.", "Through its 6 Br, Hg shares edges with 3 Hg and 2 Cd, and corners with 2 Cd. Through its 6 Br, Cd shares edges with 4 Hg, and corners with 4 Hg.", "The strongest bonds, judged by their lengths, form chains, and the shortest contact between those is Hg–Br at 3.21 Å.", "No moments survive from a start with parallel spins.", "The band gap is indirect, from the zone-boundary point k = (0, 0, 0.5) to Γ. The least direct gap lies at Γ. Here k is in the reciprocal axes of the conventional cell."]}, "run_times": {"relaxation_and_ground_state": ["The learned potential PET-MAD, first guess at the structure, which DFT may not use (18 atoms): 19 s on 4 vCPUs (AMD EPYC).", "r²SCAN+rVV10 single point, 2 runs (18 atoms, spin-polarised): 13 s (18 k-points) and 19 s (24 k-points) on 16 vCPUs (Intel Xeon).", "r²SCAN+rVV10 single point, 2 runs (9 atoms): 16 s (3×3×3 k-mesh) and 26 s (36 k-points, spin-polarised) on 4 vCPUs (Intel Xeon).", "r²SCAN+rVV10 relaxation, 7 runs: from 7 s (18 atoms, 12 k-points, 2 steps) to 23 s (18 atoms, 24 k-points, 10 steps) on 16 vCPUs, summing to 95 s.", "r²SCAN+rVV10 single point with band energies (9 atoms, 36 k-points, bands at 92 k-points): 8 s on 16 vCPUs (Intel Xeon).", "r²SCAN+rVV10 single point with band energies (9 atoms, 36 k-points, bands at 21 k-points): 25 s on 4 vCPUs (Intel Xeon).", "r²SCAN+rVV10+SOC single point with band energies (9 atoms, 3×3×3 k-mesh, bands at 9 k-points): 11 s on 16 vCPUs (Intel Xeon).", "Together these used 45 vCPU-minutes."]}}